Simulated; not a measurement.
{"formula": "Nb2P4O15", "space_group": "P2_1", "property": "point defect", "of": {"defect": "S on O's site", "site": ["O", "2a", 0.1606, 0.2149, 0.3159]}, "method": {"name": "r²SCAN supercell at one k-point, searched from several starting structures in PBEsol, relaxed in VASP, given its energies by single points in our DFT code, corrected for its size, and set against HSE06's band edges", "program": "VASP 6.6.1 for the supercells' structures, with our DFT code for their energies, our DFT code for the band edges and the permittivity, and pydefect 0.10.1 for the correction", "known_error": "This sort of defect wasn't checked systematically, but donors' levels deeper than 0.1 eV were 0.4 eV from measured ones on average, and anion vacancies' 0.6 eV; formation energies were 0.5 eV off for Schottky and Frenkel pairs, nearly all in halides, and a like calculation of neutral oxygen vacancies was 0.8 eV off. All those tests but the oxygen vacancies' had VASP's energies for the supercells, and not our DFT code's. The cells weren't relaxed again in our DFT code, which would usually change the energies only slightly. A capture's relaxation and emission peak are more sensitive to that."}, "notes": ["The remaining notes are on the crystal's structure and ground state.", "In a wide-gap oxide of Ti, V, Nb, Ta, Mo or W, the gap in r²SCAN is typically 0 to 15% below the measured edge of absorption, by our tests."], "caution": "Some of these results are doubtful; see the notes after them.", "values": {"host_band_gap_eV": 5.34, "stable_charges": [4, 3, 2, 0], "further_charges_may_be_stable": true, "transition_levels": [{"charges": "+4/+3", "above_valence_band_eV": null, "below_conduction_band_eV": null}, {"charges": "+3/+2", "above_valence_band_eV": 1.68, "below_conduction_band_eV": 3.66}, {"charges": "+2/0", "above_valence_band_eV": 2.75, "below_conduction_band_eV": 2.59}], "formation_energy_with_fermi_level_at_valence_band_top_eV": {"+4": null, "+3": null, "+2": -5.09, "+1": -2.04, "0": 0.41}, "formation_energy_with_fermi_level_in_mid_gap_eV": 0.25, "growth_for_these_energies": {"favours_the_defect": "most", "chemical_potentials_from_elements_at_0_K_eV": {"S": 0.0, "O": -2.53}, "in_equilibrium_with": ["the phases into which the crystal would decompose, in its place", "elemental S", "solid P₂O₅ from the Materials Project", "solid Nb₅O₂(PO₄)₇", "solid Nb₂(PO₄)₃ from the Materials Project"]}, "unpaired_electrons": {"+4": null, "+3": 1, "+2": 0, "0": 0}, "capture_of_a_carrier": {"charge_before": 1, "captures": "electron", "zero_phonon_line_eV": 2.89, "relaxation_energy_eV": null, "mean_phonon_energy_meV": null, "huang_rhys_factor": null, "classical_barrier_to_nonradiative_capture_eV": null, "emission_peak_if_radiative_eV": null, "emission_width_at_300_K_eV": null}}, "structure": {"cell": {"a": 8.435, "b": 6.649, "c": 10.951, "beta": 105.79}, "sites": [["Nb", "2a", 0.1961, 0, 0.4017], ["Nb", "2a", 0.2158, 0.9766, 0.8975], ["P", "2a", 0.1732, 0.6731, 0.1432], ["P", "2a", 0.1901, 0.2971, 0.6577], ["P", "2a", 0.413, 0.6149, 0.6113], ["P", "2a", 0.4163, 0.3512, 0.1456], ["O", "2a", 0.0153, 0.5566, 0.094], ["O", "2a", 0.0355, 0.4152, 0.5983], ["O", "2a", 0.1606, 0.2149, 0.3159], ["O", "2a", 0.1707, 0.809, 0.7769], ["O", "2a", 0.1735, 0.809, 0.2534], ["O", "2a", 0.1993, 0.2271, 0.7909], ["O", "2a", 0.2193, 0.1273, 0.5739], ["O", "2a", 0.2218, 0.7826, 0.0376], ["O", "2a", 0.2815, 0.7108, 0.5113], ["O", "2a", 0.3089, 0.1986, 0.0661], ["O", "2a", 0.319, 0.5193, 0.1975], ["O", "2a", 0.3451, 0.4425, 0.6823], ["O", "2a", 0.4463, 0.0215, 0.4294], ["O", "2a", 0.464, 0.957, 0.9143], ["O", "2a", 0.4818, 0.7692, 0.7213]], "relaxed_in": "r²SCAN", "starting_structure": "a calculated one from the Materials Project"}, "ground_state": {"method": "r²SCAN", "program": "our DFT code", "energy_above_hull_meV_per_atom": 15, "magnetic_order": "none"}, "notes_on_the_results": {"notes": ["Charges from +4 to −2 were calculated, in a supercell of 84 atoms whose images lie 10.7 Å apart. There, at one mean-value k-point, away from Γ, VASP relaxed 25 defect structures with PBEsol, and then, with r²SCAN, the best at each charge that the defect held. A relaxation stops, often at its first step in the second functional, once it is predicted to gain under 4 meV more in the first or 8 meV in the second, and that gain is counted. One that runs out of steps may have up to 50 meV left. The size correction (after Kumagai and Oba) uses a static permittivity of 6.6 to 8.3 by axis. Of the two sites on which it settled, it is on the one that is lowest at a charge of 0, by 0.94 eV in PBEsol. Its other charges were started only there, and on another site its levels may differ. Of the 30 sites that O has, only three were calculated.", "Aligned by the mean electrostatic potential, HSE06's valence-band top lies 0.81 eV below r²SCAN's, and its conduction-band bottom 0.46 eV above r²SCAN's, whose gap is 4.08 eV with the supercell's settings. Unless it is said below, a deep level stays put while those edges move, so its depth changes by that edge's shift.", "The formation energies and levels are from single points in our DFT code with r²SCAN, at the same k-point, on the structures that VASP relaxed: the perfect cell's and the defect's at charges of +4, +3, +2, +1 and 0. The elements' energies are our DFT code's too, as the chemical potentials are. The structures, the spins, the orbitals that decide which states count and the relaxation that follows a capture are VASP's. So are r²SCAN's own gap and band edges above, and the energy by which the perfect crystal traps a carrier, which therefore compares only roughly with the energies here.", "The level (+2/0) takes more than one electron at once (negative U), and there the charge +1 lies 0.30 eV higher.", "At a charge of 0, it has 1 Nb at 2.16 Å, where O had 1 Nb at 1.69 Å, and lies 0.6 Å off the site. At a charge of +2, it has 1 O at 1.62 Å, where O had 1 Nb at 1.69 Å (of which 1 Nb is now 2.44 Å away), and lies 0.7 Å off the site. At a charge of +3, with one unpaired electron and 84% of the atoms' spin on one S and one O, it has 1 O at 1.56 Å, where O had 1 Nb at 1.69 Å (of which 1 Nb is now 2.67 Å away), and lies 1.0 Å off the site. At a charge of +4, with two unpaired electrons and 88% of the atoms' spin on one S and one O, it has 1 O at 1.49 Å, where O had 1 Nb at 1.69 Å (of which 1 Nb is now 3.12 Å away), and lies 1.4 Å off the site.", "These energies put the crystal 15 meV per atom above its competing phases of other formulas, which is within the functional's error, so it is taken as level with them, which narrows the chemical potentials' range or fixes them.", "At a charge of +1 the defect can capture an electron from the conduction-band bottom, which frees 2.89 eV. The energy that the atoms then give to phonons is uncertain, since before they move the captured carrier may lie partly in a band, so it isn't given, and nor is what follows from it. Any error in HSE06's gap passes into these energies. This capture is at the level (+1/0), 2.45 eV above the valence-band top and 2.89 eV below the conduction-band bottom. That isn't among the levels above, since the state at a charge of +1 misses being stable by 0.30 eV where it comes nearest. In that state, with one unpaired electron and 68% of the atoms' spin on one Nb, it has 1 O at 1.73 Å, where O had 1 Nb at 1.69 Å (of which 1 Nb is now 2.32 Å away), and lies 0.8 Å off the site. The electron is taken from its band's edge, though by this method it first traps itself in this crystal, by 0.84 eV, which would lower the zero-phonon line by as much.", "At a charge of +4 at least one starting structure didn't settle, or rearranged the whole cell, and is left out. It didn't settle on every site, so a lower one may have been missed.", "O₂ is taken as no richer than at 1000 K and 1 bar, and all else is at 0 K. With the Fermi level near enough to the valence-band top its energy is below zero, so it would form until it had pushed the Fermi level back.", "The size correction reaches 3.4 eV, so the energy at a charge of +4 and +3 is less sure. The level (+4/+3) lies inside r²SCAN's own valence band, and would leave the gap if it moved with that edge to HSE06's. By this method, the last hole at a charge of +4 is bound hardly more deeply, if at all, than one that traps itself in the perfect crystal, which gains 1.08 eV with its self-interaction avoided. So it may belong or pass to the host, and that charge may not be stable. No charge more positive than +4 was calculated, though it may reach one, so a level may be missing, and the formation energy too high. Each charge's spin was chosen at a k-point that splits degenerate levels, and in PBEsol unless another came close there, so a higher one may be the true one. An electron that might trap itself beside it wasn't sought. Only the nearest neighbours are listed, so longer bonds may be left out. In such a compound of Nb, HSE06's gap may be too wide as well as too narrow, and the levels' depths err with it. The edges' error also passes into the formation energies of charged states, and of those with a shallow or localised carrier.", "At one or more charges, the potentials at the distant atoms, on which the correction for the supercell's size is aligned, disagree among themselves. So that correction is unusually uncertain there, and the values that it's likeliest to spoil aren't given.", "With two or more holes, this defect may have a lower structure than the search found, since the atoms around it can then bond or move in more ways than were tried. So the values that this is likeliest to change aren't given, and the others are for the structures that were found.", "The remaining notes are on the crystal's structure and ground state.", "The crystal's relaxation began in space group P1 with 42 atoms in the primitive cell, and ended within 0.03 Å of the higher symmetry of space group P2_1."]}, "run_times": {"this_property": ["Our DFT code, r²SCAN single point, 2 runs (42 atoms): 22 s (18 k-points) and 73 s (72 k-points) on 16 vCPUs (Intel Xeon).", "Our DFT code, HSE06 single point with band energies (42 atoms, 12 k-points, bands at 1 k-point): 7.6 min on 16 vCPUs (Intel Xeon).", "Our DFT code, r²SCAN single point with band energies (42 atoms, 45 k-points, bands at 4 k-points): 46 s on 16 vCPUs (Intel Xeon).", "Our DFT code, r²SCAN DFPT Γ-point phonons, permittivity and Born charges with their ground state (42 atoms, 18 k-points, further k-points of its own for the field's response): 4.5 min on 16 vCPUs (AMD EPYC).", "pydefect, finite-size charge corrections, 26 runs: 1 to 5 s each on 4 vCPUs, summing to 65 s.", "Our DFT code, r²SCAN single point, 6 runs (84 atoms, 1 k-point): from 39 s to 97 s (spin-polarised, charged cell) on 4 vCPUs (Intel Xeon), summing to 6.3 min.", "Its runs, timed or not, include those on the perfect crystal, and any on an element, but not those behind its hull of competing phases."]}}